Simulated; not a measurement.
{"formula": "KLi2TiCl6", "space_group": "P-1", "property": "magnetic ground state among collinear orders", "method": {"name": "r²SCAN+U+rVV10 (U = 1.4 eV on Ti)", "program": "dft", "known_error": "On oxides and halides with a U in our tests, it told rightly whether a magnet has a net moment or is an antiferromagnet in 158 of 184, missed measured ordered moments by 0.3 μB on average, and gave an order to 10 of 11 that really have none. Its competing phases and elements may have used any of our builds. Put on one zero, their energies agreed within 0.13 meV per atom in nine of ten, but about one magnetic run in fifty ended in another state."}, "notes": ["The moments are spins alone, and a site's is that within a sphere whose radius is about 0.4 of its atom's shortest bond.", "The crystal's structure is within 0.1 Å of space group R-3.", "In our tests on five chlorides and bromides, the gap in r²SCAN with a U was up to 1.5 eV too narrow.", "A U can give moments to a compound with one d electron that really has none, as it does the metal SrVO₃, and VO₂, whose ions really pair.", "With a U, an order of the d orbitals can distort a crystal far more than it really does."], "caution": "Some of these results are doubtful; see the notes after them.", "structure": {"cell": {"a": 6.247, "b": 6.259, "c": 8.135, "alpha": 67.6, "beta": 67.48, "gamma": 60.48}, "sites": [["K", "1a", 0, 0, 0], ["Li", "2i", 0.1696, 0.17, 0.4863], ["Ti", "1h", 0.5, 0.5, 0.5], ["Cl", "2i", 0.1162, 0.439, 0.6906], ["Cl", "2i", 0.242, 0.8845, 0.3102], ["Cl", "2i", 0.4365, 0.756, 0.6902]], "relaxed_in": "r²SCAN+U+rVV10 (U = 1.4 eV on Ti)", "starting_structure": "a calculated one from the Alexandria database"}, "values": {"magnetic_order": "ferromagnetic", "kind_of_order_is_decided_in_this_method": false, "net_moment_μB_per_formula_unit": 1.0, "magnetisation_T": 0.047, "site_moments_μB": {"Ti": 0.84}, "list_of_orders": [{"order": "spins opposed in half of the Ti–Ti pairs at 6.25 Å and none at 8.14 Å", "energy_meV_per_magnetic_atom": -0.1}, {"order": "spins opposed in half of the Ti–Ti pairs at 6.25 Å and all at 8.14 Å", "energy_meV_per_magnetic_atom": -0.1}, {"order": "parallel spins", "energy_meV_per_magnetic_atom": 0}, {"order": "spins opposed in none of the Ti–Ti pairs at 6.25 Å and all at 8.14 Å", "energy_meV_per_magnetic_atom": 0.0}, {"order": "spins opposed in all of the Ti–Ti pairs at 6.25 Å and all at 8.14 Å", "energy_meV_per_magnetic_atom": 0.4}]}, "ground_state": {"method": "r²SCAN+U+rVV10", "program": "dft", "energy_above_hull_meV_per_atom": 10}, "notes_on_the_results": {"notes": ["By their coarse meshes of k-points, the list's energies can be several meV off.", "The lowest orders that were compared lie within 1 meV per magnetic atom of each other, so in this method the crystal would order only below about 10 K, if at all, unless other pairs of spins couple more strongly.", "The crystal's relaxation began in space group R-3 with 10 atoms in the primitive cell, and didn't keep that symmetry.", "The magnetic order is undecided, since the lowest states are too close to rank with confidence. One of them has opposed spins and no net moment, and the values are for another.", "No state is clearly lower than this one, of those found from nine collinear starts. The list's distances and energies, per Ti, are from rougher runs with fewer k-points, on the structure relaxed from parallel spins. With the full k-points, and relaxed only where that promised a gain, the best other state lies 0.1 meV per Ti lower. That is so slight that parallel spins are shown by convention. The gap depends on the order: in r²SCAN+U+rVV10 and on the same k-points, another state, with opposed spins and no net moment, has a gap that is 0.15 eV wider. The list leaves out further states, from +0.4 up.", "The electrons with a U may settle in several states, and this is the lowest that a search found in this cell. The orbitals with a U have less symmetry than the starting structure, and the atoms were free to follow. A run that starts from free atoms' orbitals, with high parallel spins, ends instead in a metal. That lies 43 meV per atom above the lowest state that a search of the orbitals finds, with both on a starting guess that a learned potential had relaxed and DFT hadn't."]}}